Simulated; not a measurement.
{"formula": "Sc5Mg4Ag", "space_group": "P4/mmm", "property": "orbital make-up of the electronic states", "method": {"name": "r²SCAN, with Löwdin's projections of the states", "program": "our DFT code", "known_error": "In our tests on 61 crystals, our DFT code and VASP agreed within 0.05 eV on a centre and 1 point on a share nine times in ten, but another choice of orbitals often changes a share by 10 to 60% of itself, and typically moves a centre by 0.1 eV, or by 0.3 for an early metal's d and 0.7 for a metal's p."}, "notes": ["Our DFT code projects the states on free atoms' orbitals, made orthogonal by Löwdin's method, and our own script averages over energy, so counts and shares are approximate.", "A shell's centre is the mean energy of the middle 80% of its filled states, over all its element's atoms, and its marks are the means around their 10% and 90% points. Its count includes its share of the bonds, so a formally empty shell has one too.", "Energies are from the Fermi level, and states are counted down to −12 eV, or −17 for Sc 3d. A shell may have gaps between its marks, so its centre is a mean and needn't be a level. Weight in a distant band can pull a mark far out, and the centre too.", "Densities of states are of both spins, and are converged to about 5%, except beside narrow peaks and in dips. Those at the Fermi level are averaged over about 0.1 eV, so beside a steep edge they take in its tail.", "The rest of the states lies in shells that aren't named, such as most elements' outer s, or in no orbital, as between the atoms. Most metals' empty p shells aren't projected on, so their neighbours' counts and shares take in part of that weight.", "The d shell of Sc is wide enough to take in part of the neighbours' states, so its weight in the filled states and at the Fermi level can be too high."], "caution": "The crystal's structure or ground state is in some doubt; see the notes after the results.", "structure": {"cell": {"a": 3.534, "c": 18.042}, "sites": [["Sc", "1a", 0, 0, 0], ["Sc", "2g", 0, 0, 0.2055], ["Sc", "2g", 0, 0, 0.4099], ["Mg", "2h", 0.5, 0.5, 0.1028], ["Mg", "2h", 0.5, 0.5, 0.306], ["Ag", "1d", 0.5, 0.5, 0.5]], "relaxed_in": "r²SCAN", "starting_structure": "a calculated one from the Alexandria database"}, "values": {"filled_shells": {"Sc 3d": {"electrons_per_atom": 2.0, "centre_eV": -1.01, "lower_mark_eV": -3.0, "upper_mark_eV": -0.1}, "Ag 4d": {"electrons_per_atom": 9.7, "centre_eV": -5.29, "lower_mark_eV": -5.6, "upper_mark_eV": -4.8}}, "states_at_the_fermi_level_per_eV_per_atom": 0.83, "mean_states_per_eV_per_atom_in_ranges_from_the_fermi_level": {"−1.5 to 0 eV": 0.78, "−0.3 to 0 eV": 1.02, "0 to 0.3 eV": 0.84, "0 to 1.5 eV": 1.02}, "shares_at_the_fermi_level_percent": {"Sc 3d": 74, "Ag 4d": 1, "the rest": 25}, "states_at_the_fermi_level_per_eV_per_atom_of_its_element": {"Sc 3d": 1.23, "Ag 4d": 0.064}}, "ground_state": {"method": "r²SCAN", "program": "our DFT code", "energy_above_hull_meV_per_atom": 5, "magnetic_order": "ferrimagnetic", "kind_of_order_is_decided_in_this_method": false}, "notes_on_the_results": {"notes": ["Within 1.5 eV of the Fermi level the density of states, per eV and atom and averaged over about 0.1 eV, is highest (1.47) at the upper end of that range. Within 1.5 eV of the Fermi level it is lowest (0.41) at the lower end of that range.", "The remaining notes are on the crystal's structure and ground state.", "The magnetic order is undecided, since the lowest states are too close to rank with confidence. DFT often gives a metal weak moments that the real one lacks, so this one's may not be real."]}, "run_times": {"this_property": ["Our DFT code, r²SCAN single point with density of states (10 atoms, 300 k-points, 1,444-point k-mesh for the density of states, spin-polarised): 35 s on 16 vCPUs (AMD EPYC)."]}}